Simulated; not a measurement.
{"formula": "Sr2ZnO3", "space_group": "Pnma", "property": "point defect", "of": {"defect": "Li on Zn's site"}, "method": {"name": "HSE06 supercell at one k-point, with the atoms held where r²SCAN left them after a search in PBEsol, and corrected for its size", "program": "VASP 6.6.1, with our DFT code for the band gap and the permittivities, and pydefect 0.10.1 for the correction", "known_error": "Only two deep acceptors' levels were checked, which were 0.06 and 0.13 eV deeper than measured; it binds localised holes less deeply than our study in r²SCAN, by up to 2 eV in the widest gaps."}, "notes": ["Charges from +1 to −1 were calculated, in a supercell of 96 atoms whose images lie 10.0 Å apart. There, at one mean-value k-point, away from Γ, VASP relaxed ten defect structures with PBEsol, and then, with r²SCAN, the best at each charge that the defect held. A relaxation stops, often at its first step in the second functional, once it is predicted to gain under 4 meV more in the first or 8 meV in the second, and that gain is counted. One that runs out of steps may have up to 50 meV left. The size correction (after Kumagai and Oba) uses a static permittivity of 12.6 to 13.7 by axis.", "This Li has no valence electron left to give once the defect's charge is −1, so at +1 the further holes are on the host's atoms. Only the nearest neighbours are listed, so longer bonds may be left out.", "The remaining notes are on the crystal's structure and ground state.", "The gap in r²SCAN is typically 20 to 30% too narrow, by our tests."], "caution": "Some of these results are doubtful; see the notes after them.", "values": {"host_band_gap_eV": 4.3, "stable_charges": null, "transition_levels": [{"charges": "+1/-1", "above_valence_band_eV": null, "below_conduction_band_eV": null}]}, "structure": {"cell": {"a": 7.222, "b": 3.485, "c": 13.917}, "sites": [["Sr", "4c", 0.0912, 0.25, 0.2175], ["Sr", "4c", 0.2196, 0.25, 0.9514], ["Zn", "4c", 0.1121, 0.25, 0.6248], ["O", "4c", 0.0197, 0.25, 0.4], ["O", "4c", 0.1655, 0.25, 0.7667], ["O", "4c", 0.363, 0.25, 0.5711]], "relaxed_in": "r²SCAN", "starting_structure": "a guess, made by putting other elements into another crystal's structure, and relaxing or resizing it with learned potentials"}, "ground_state": {"method": "r²SCAN", "program": "our DFT code", "energy_above_hull_meV_per_atom": 6, "magnetic_order": "none"}, "notes_on_the_results": {"notes": ["VASP then ran HSE06 on three of the defect's structures and on the perfect cell, with the atoms held. Those are the states that were stable in r²SCAN or might become so, and the hybrid hasn't tested any other charge. The valence-band top is the perfect cell's highest level, moved by r²SCAN's step from its k-point to the true top, and the gap of 4.3 eV is HSE06's by our DFT code.", "As the Fermi level rises through the gap, the defect's charge seems to go from +1 to −1. (+1/−1) isn't settled: at a charge of 0, the study in r²SCAN, with self-interaction taken out, traps its hole, and the hybrid binds it less than that study does, and by under 0.6 eV if at all, on a structure from that study. Whatever that state's energy, the charges +1 and −1 cross 0.60 eV above the valence-band top and 3.69 eV below the conduction-band bottom, so the acceptor level is at least that deep. The charge of +1 may not be stable at all, since the state at a charge of 0 may lie lower.", "Counting from the valence-band top, the study from r²SCAN's energies, in the same gap, has (+1/0) unsettled at 0.03 eV; (0/−1) at 1.00 eV. That study's energy at a charge of 0 isn't plain r²SCAN's, whose self-interaction tends to spread a carrier. The trapped hole's energy is taken from its orbital, as calculated in the same structure without that carrier.", "At a charge of −1, it has 4 O at 1.95 to 2.11 Å, where Zn had 4 O at 1.96 to 2.02 Å. At a charge of +1, it has 4 O at 1.83 to 1.97 Å, where Zn had 4 O at 1.96 to 2.02 Å, and lies 0.6 Å off the site, and one O atom has moved 0.9 Å towards the defect's site, and two O have formed a bond of 1.54 Å.", "With self-interaction taken out, the study in r²SCAN traps a hole 1.00 eV from the valence-band top, at a charge of 0. Methods can differ by half an eV or more on such a carrier, even on one structure.", "These further numbers aren't settled. A state at a charge of 0 isn't counted, since a carrier is bound less than in r²SCAN with its self-interaction taken out. If it is counted, then by HSE06's own states, at +1, 0 and −1, the metastable (0/−1) lies 0.58 eV above the valence-band top.", "HSE06 often makes so wide a gap too narrow, by a few tenths of an eV or, in the widest, by over 2 eV, so levels may lie further from one edge or both than is given, and one just inside the true gap may be missed."]}, "run_times": {"this_property": ["Our DFT code, r²SCAN single point (24 atoms, 30 k-points): 18 s on 4 vCPUs (AMD EPYC).", "Our DFT code, HSE06 single point (24 atoms, 24 k-points): 64 s on 16 vCPUs (AMD EPYC).", "Our DFT code, r²SCAN single point with band energies (24 atoms, 72 k-points, bands at 4 k-points): 26 s on 4 vCPUs (AMD EPYC).", "Our DFT code, r²SCAN DFPT Γ-point phonons, permittivity and Born charges with their ground state (24 atoms, 30 k-points, further k-points of its own for the field's response): 78 s on 16 vCPUs (AMD EPYC).", "pydefect, finite-size charge corrections, 17 runs: 2 to 7 s each on 4 vCPUs, summing to 59 s.", "Its runs, timed or not, include those on the perfect crystal, and the semilocal search for the defect's structures."]}}